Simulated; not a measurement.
{"formula": "Li3Tl", "space_group": "Fm-3m", "property": "optical response and colour of a metal", "method": {"name": "r²SCAN", "program": "dft", "known_error": "In our tests on 21 metals, its reflectance near 633 nm missed the measured one by 4 percentage points in the median, but by 19 to 28 in copper, TiN and AuAl₂, and in an earlier test by 38 in VN."}, "notes": ["The spectrum is that of independent particles, without local fields or spin–orbit coupling. The free electrons' damping isn't calculated, but taken as 0.1 eV. The transitions between bands are smeared by 0.1 eV, and their lifetimes, which would smooth peaks and dips, are left out.", "A reflectance is a flat surface's at normal incidence, and the colour is that of its mirror reflection in daylight. They and ε are means over polarisations. The film is free-standing and has that mean ε, and the sunlight is AM1.5G. The sphere is far smaller than the wavelength, and a value for a range is a mean over photon energy. The dip is the lowest clear local minimum from 390 to 750 nm, and its place is only rough.", "The lowest plasmon is taken as the first energy at which ε₁ rises through zero with an ε₂ under 2, or under 5 if that zero is sharp. The strongest peak of energy loss can lie far higher."], "structure": {"cell": {"a": 6.64}, "sites": [["Li", "4a", 0, 0, 0], ["Li", "8c", 0.25, 0.25, 0.25], ["Tl", "4b", 0.5, 0.5, 0.5]], "relaxed_in": "r²SCAN", "starting_structure": "a measured one from the Crystallography Open Database"}, "values": {"unscreened_plasma_energy_of_free_electrons_eV": 6.74, "lowest_plasmon_eV": 2.49, "interband_onset_eV": null, "width_of_clear_window_above_plasmon_eV": 0.0, "reflectance_percent": {"450 nm": 35, "550 nm": 77, "633 nm": 88, "650 nm": 88}, "permittivity_at_633_nm": {"ε1": -9.7, "ε2": 2.3}, "dip_in_reflectance": {"wavelength_nm": 490, "reflectance_percent": 10}, "interband_ε2": {"0.5 eV": 31, "0.75 eV": 31, "1 eV": 18, "1.25 eV": 6.9, "1.5 eV": 3.7, "2 eV": 1.6, "3 eV": 14, "5 eV": 2.9}, "plasmonic_quality_−ε1/ε2_at_633_nm": 4.3, "colour_CIELAB": {"L*": 87, "a*": 6, "b*": 41, "C*": 42}, "sunlight_absorbed_by_an_opaque_piece_percent": 22, "daylight_through_a_10_nm_film_percent": 74, "absorption_of_a_small_sphere_in_water_um2_per_um3": {"400 to 700 nm": 36, "700 to 1350 nm": 1.9}, "mean_interband_ε2_from_800_to_2500_nm": 18}, "ground_state": {"method": "r²SCAN", "program": "dft", "energy_above_hull_meV_per_atom": 0, "magnetic_order": "none"}, "notes_on_the_results": {"notes": ["With the transitions between bands, the lowest plasmon lies at 2.49 eV, where the mean ε₁ rises through zero and ε₂, with the free electrons' part, is 1.5.", "Up to 8 eV, the mean ε₂ of the transitions between bands has local peaks of 37 at 0.6 eV, 15 at 3.0 eV and 3.5 at 5.2 eV. It is already over 1 at 0.3 eV, the lowest energy that is looked at, so no onset is given. It is over 1 at the plasmon, so no clear window, in which it would stay under 1, opens there.", "Between 0.5 and 5 eV, a small sphere of it in water absorbs with its most prominent peak at 2.33 eV, where its cross-section for each volume is 153 μm² per μm³ and ε is −3.4 + 1.6i. The sphere's plasmon needs ε₁ near −3.5 and a small ε₂."]}, "run_times": {"this_property": ["r²SCAN single point with independent-particle optics (4 atoms, 9×9×9 k-mesh, 23 empty bands): 12 s on 4 vCPUs (AMD EPYC)."]}}